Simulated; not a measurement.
{"formula": "AgMnO3", "space_group": "P-1", "property": "Bader charges", "method": {"name": "r²SCAN+U (U = 1.7 eV on Mn), with Bader's analysis of the density", "program": "our DFT code", "known_error": "In our tests on over 100 crystals, our DFT code's and VASP's mean charges of an element differed by 0.01 e in the median, and by about 0.3 e at most, in perchlorates, where our DFT code's match a calculation with all the electrons."}, "notes": ["A Bader charge is not an oxidation state: in a salt it's usually smaller, and in an alloy it also counts how the atoms share the space.", "Our own script averages the atoms' charges, and gives any maximum of the density on a bond between two like atoms of a non-metal or metalloid to those atoms.", "Electrons between the atoms, as in an electride, count as an atom's unless the density has a maximum there.", "The remaining notes are on the crystal's structure and ground state.", "r²SCAN+U can choose the wrong magnetic order, or give one to a crystal that really has none."], "caution": "The crystal's structure or ground state is in some doubt; see the notes after the results.", "structure": {"cell": {"a": 4.948, "b": 5.055, "c": 5.566, "alpha": 68.43, "beta": 87.64, "gamma": 61.58}, "sites": [["Ag", "2i", 0.1511, 0.2227, 0.4394], ["Mn", "2i", 0.3398, 0.8199, 0.0158], ["O", "2i", 0.0392, 0.0099, 0.215], ["O", "2i", 0.3207, 0.2258, 0.8038], ["O", "2i", 0.4287, 0.3858, 0.2054]], "relaxed_in": "r²SCAN+U (U = 1.7 eV on Mn)", "starting_structure": "a calculated one from the Open Quantum Materials Database"}, "values": {"mean_charges_e": {"Ag": 1.01, "Mn": 2.0, "O": -1.0}, "mean_basin_volumes_Å3": {"Ag": 14.6, "Mn": 6.7, "O": 11.6}}, "ground_state": {"method": "r²SCAN+U", "program": "our DFT code", "energy_above_hull_meV_per_atom": 45, "magnetic_order": "ferrimagnetic"}, "notes_on_the_results": {"notes": ["The remaining notes are on the crystal's structure and ground state.", "The crystal's relaxation began in space group R-3 with 10 atoms in the primitive cell, and didn't keep that symmetry.", "The crystal comes out as a metal with its U, which suits insulators: a U favours moments, and an order of charges or orbitals that would open a gap can be missed."]}, "run_times": {"this_property": ["Our DFT code, r²SCAN+U single point with Bader charges (40 atoms, 196 k-points, spin-polarised): 22 min on 16 vCPUs (Intel Xeon)."]}}